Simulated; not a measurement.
{"formula": "MgAl2O4", "space_group": "P3m1", "property": "refractive index and optical absorption", "method": {"name": "r²SCAN by independent particles, moved to HSE06's gap, without excitons, local fields, phonons or spin–orbit coupling", "program": "dft", "known_error": "In our tests on 54 crystals with direct gaps over 1.2 eV, it missed the refractive index measured below the gap by 3% on average, while Abbe numbers were about a quarter too high, and absorption near the edge was often only half the measured."}, "notes": ["The onsets share the error of HSE06's gap. In our tests on 19 crystals other than halides to which it gave over 6 eV, HSE06 missed the measured gap, mostly an edge of absorption, by 0.65 eV on average, and was usually too narrow.", "The remaining notes are on the crystal's structure and ground state.", "The gap in r²SCAN is typically 20 to 30% too narrow, by our tests."], "structure": {"cell": {"a": 5.713, "c": 14.005}, "sites": [["Mg", "1a", 0, 0, 0], ["Mg", "1a", 0, 0, 0.2491], ["Mg", "1a", 0, 0, 0.6223], ["Mg", "1b", "1/3", "2/3", 0.3379], ["Mg", "1b", "1/3", "2/3", 0.58], ["Mg", "1c", "2/3", "1/3", 0.9178], ["Al", "1b", "1/3", "2/3", 0.9611], ["Al", "1c", "2/3", "1/3", 0.2931], ["Al", "1c", "2/3", "1/3", 0.6696], ["Al", "3d", 0.1689, 0.8311, 0.7933], ["Al", "3d", 0.5002, 0.4998, 0.1267], ["Al", "3d", 0.8361, 0.1639, 0.458], ["O", "1a", 0, 0, 0.3857], ["O", "1a", 0, 0, 0.8584], ["O", "1b", "1/3", "2/3", 0.1967], ["O", "1b", "1/3", "2/3", 0.7219], ["O", "1c", "2/3", "1/3", 0.0558], ["O", "1c", "2/3", "1/3", 0.5405], ["O", "3d", 0.1539, 0.8461, 0.5301], ["O", "3d", 0.1845, 0.8155, 0.0472], ["O", "3d", 0.481, 0.519, 0.8726], ["O", "3d", 0.5206, 0.4794, 0.3808], ["O", "3d", 0.815, 0.185, 0.2042], ["O", "3d", 0.8369, 0.1631, 0.7171]], "relaxed_in": "r²SCAN", "starting_structure": "a calculated one from the Materials Project"}, "values": {"refractive_index_at_long_wavelengths": 1.67, "electronic_permittivity": 2.79, "refractive_index_at_589_nm": 1.68, "birefringence_at_long_wavelengths": 0.0, "birefringence_at_589_nm": 0.0, "abbe_number": 78, "onset_of_direct_absorption_at_1_per_μm_eV": 6.8, "onset_above_band_gap_eV": 0.12, "onset_of_direct_absorption_at_10_per_μm_eV": 7.74, "direct_absorption_at_589_nm_per_μm": 0, "efficiency_of_an_ideal_solar_cell_0.5_μm_thick_by_direct_absorption_percent": 0.0}, "measured": ["Measured on MgAl2O4 (Fd-3m): electronic permittivity 2.77 (300 K, infrared reflectance).", "Measured on MgAl2O4 (Fd-3m): electronic permittivity 2.95 (square of refractive index, labelled sodium D line).", "Measured on MgAl2O4 (spinel, Fd-3m): refractive index 1.719 (at 589 nm, natural mineral).", "Measured on MgAl2O4 (Fd-3m): refractive index 1.72 (mean index)."], "ground_state": {"method": "r²SCAN", "program": "dft", "energy_above_hull_meV_per_atom": 9, "magnetic_order": "none"}, "notes_on_the_results": {"notes": ["Every transition is moved up by 1.00 eV, which makes the least direct gap 6.68 eV, as in HSE06. That is also its band gap.", "The transition across r²SCAN's least direct gap, at Γ, is allowed: its Kane energy 2|p|²/m is 1.74 eV, as a mean over polarisations (2.6 across c and 0.00 along c). That is summed over the 2 transitions within about 0.03 eV of the lowest.", "Some polarisation reaches 1 per μm at 6.74 eV, and at 7.01 eV all of them do, a spread of 0.27 eV. By axis, it is first reached at 6.74 eV across c and 7.01 eV along c.", "Up to 14 eV, the mean ε₂, smoothed, has a peak of 3.3 at 11.8 eV.", "The remaining notes are on the crystal's structure and ground state.", "The crystal lies 9 meV per atom above another structure of this formula, a measured one (COD 9005807) in space group Fd-3m."]}, "run_times": {"this_property": ["HSE06 single point with band energies (42 atoms, 36 k-points, bands at 4 k-points): 87 s on 16 vCPUs (AMD EPYC).", "r²SCAN single point with independent-particle optics, 2 runs (42 atoms, 50 k-points): 37 s (1 k-point for the optics, 72 empty bands) and 16 min (105 empty bands) on 4 vCPUs (AMD EPYC).", "Together these used 89 vCPU-minutes."]}}